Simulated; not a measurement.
{"formula": "Cs2CrRhS4", "space_group": "C2/c", "property": "relaxed structure and formation energy", "method": {"name": "r²SCAN+rVV10", "program": "dft"}, "notes": ["A learned potential took the relaxation's first steps, and DFT finished it. No distortion of lower symmetry was looked for, except any that an order of spins or orbitals brings, so the crystal may be unstable against one.", "The hull is built from a list of measured and predicted phases of these elements, in the same method. Most of those were relaxed by a learned potential and then loosely by DFT, which in a few left the potential's cell as it was.", "In our tests the cohesive energies of 22 transition metals missed by 0.4 eV per atom on average, and a compound carries its elements' errors in proportion.", "A label such as S1 counts that element's sites, in the structure's order.", "Our list of phases has no other structure of this formula, so none was compared.", "Its gap is called direct or indirect in the zone of the magnetic cell, which is twice as large as the crystal's primitive cell and folds its bands.", "r²SCAN+rVV10 can choose the wrong magnetic order, or give one to a crystal that really has none."], "caution": "Some of these results are doubtful; see the notes after them.", "values": {"formation_energy_eV_per_atom": -0.972, "energy_above_hull_meV_per_atom": 105, "cohesive_energy_eV_per_atom": 3.9, "band_gap_eV": 0.22, "gap_is_direct": false, "least_direct_gap_eV": 0.23, "density_g_per_cm3": 4.14, "volume_Å3_per_atom": 27.55, "magnetic_order": "antiferromagnetic", "kind_of_order_is_decided_in_this_method": true, "net_moment_μB_per_formula_unit": 0.0, "dimensions_of_bonding": 3, "is_polar": false, "nearest_neighbours_Å": {"Cr–S": 2.13, "Rh–S": 2.3, "Cs–S": 3.42}, "neighbours": {"Cs": "9 S at 3.42 to 4.14 Å, 1 Cs at 3.90 Å, 3 Rh (1 at 4.06, 1 at 4.17 and 1 at 4.29 Å) and 3 Cr (1 at 4.12, 1 at 4.23 and 1 at 4.25 Å) [1 more S at 4.35 Å]", "Cr": "4 S (2 at 2.13 and 2 at 2.16 Å) and 2 Rh at 2.69 and 2.74 Å [CrS₄ tetrahedron]", "Rh": "4 S at 2.30 Å and 2 Cr at 2.69 and 2.74 Å [RhS₄ tetrahedron, angles 99 to 115°]", "S1": "1 Cr at 2.16 Å, 1 Rh at 2.30 Å (Cr–S–Rh 76°) and 4 Cs at 3.42 to 3.53 Å", "S2": "1 Cr at 2.13 Å, 1 Rh at 2.30 Å (Cr–S–Rh 75°) and 5 Cs at 3.65 to 4.14 Å"}, "lowest_mixture_of_other_formulas": [{"formula": "Cs4CrS4", "space_group": "P4_2/nmc", "share_of_atoms": 0.433, "formation_energy_eV_per_atom": -1.279, "structure_is_from": "Alexandria"}, {"formula": "CsCr3S5", "space_group": "C2/m", "share_of_atoms": 0.231, "formation_energy_eV_per_atom": -1.2, "structure_is_by_analogy": true}, {"formula": "Rh2S3", "space_group": "Pbcn", "share_of_atoms": 0.192, "formation_energy_eV_per_atom": -0.647, "structure_is_from": "the Materials Project"}, {"formula": "Cs2Rh3S4", "space_group": "Fmmm", "share_of_atoms": 0.144, "formation_energy_eV_per_atom": -0.853, "structure_is_from": "Alexandria"}], "energy_above_that_mixture_meV_per_atom": 105}, "structure": {"cell": {"a": 13.443, "b": 5.427, "c": 13.664, "beta": 117.81}, "sites": [["Cs", "8f", 0.1614, 0.2315, 0.0791], ["Cr", "4e", 0, 0.4953, 0.25], ["Rh", "4e", 0, 0.9995, 0.25], ["S", "8f", 0.0813, 0.2737, 0.6802], ["S", "8f", 0.1227, 0.2733, 0.3776]], "relaxed_in": "r²SCAN+rVV10", "before_relaxation": {"source": "a calculated one from the Alexandria database", "space_group": "Fddd", "origin_choice": 2, "cell": {"a": 5.529, "b": 14.026, "c": 24.808}, "sites": [["Cs", "16g", 0.125, 0.125, 0.3015], ["Cr", "8a", 0.125, 0.125, 0.125], ["Rh", "8b", 0.125, 0.125, 0.625], ["S", "32h", 0.1013, 0.2863, 0.4248]]}}, "notes_on_the_results": {"notes": ["The crystal's relaxation began in space group Fddd with 16 atoms in the primitive cell, and didn't keep that symmetry.", "Through its 4 S, Cr shares edges with 2 Rh. Through its 4 S, Rh shares edges with 2 Cr. That count leaves out Cs.", "The formation energy is relative to bcc Cs, antiferromagnetic bcc Cr, fcc Rh and orthorhombic S₈.", "Calculated moments can open a gap as narrow as this crystal's in one that is really a metal, as r²SCAN's do in TaSe₂, though a real gap may also be wider."], "on_the_method": {"known_error": "On compounds with a large volume per atom in our tests, it missed measured formation enthalpies by 0.06 eV per atom and volumes by 1.7% on average. Its competing phases and elements may have used any of our builds. Put on one zero, their energies agreed within 0.13 meV per atom in nine of ten, but about one magnetic run in fifty ended in another state."}}, "run_times": {"relaxation_and_ground_state": ["The learned potential PET-OMat, first guess at the structure, which DFT may not use (16 atoms): 9 s on 4 vCPUs (Intel Xeon).", "r²SCAN+rVV10 single point, 8 runs (16 atoms): from 15 s (30 k-points, light settings) to 74 s (30 k-points, spin-polarised, light settings) on 4 vCPUs (Intel Xeon), summing to 5.6 min.", "r²SCAN+rVV10 single point, 40 runs (spin-polarised): from 8 s (16 atoms, 80 k-points) to 3.3 min (32 atoms, 112 k-points) on 16 vCPUs, summing to 26 min.", "r²SCAN+rVV10 relaxation, 13 runs: from 6 s (16 atoms, 80 k-points, 2 steps) to 9.2 min (32 atoms, 56 k-points, spin-polarised, 25 steps) on 16 vCPUs, summing to 27 min.", "r²SCAN+rVV10 single point with band energies, 3 runs (32 atoms, 120 k-points, spin-polarised): from 94 s (bands at 75 k-points) to 3.6 min (bands at 45 k-points) on 16 vCPUs, summing to 7.1 min.", "Together these used 16 vCPU-hours."]}}